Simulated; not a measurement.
{"series": "Loss of NMe2 from Ta(NMe2)ₙCl₅₋ₙ as a radical, in the gas", "what_changes": "the number of NMe2 ligands, n", "about": "These values are gathered from the members' own records, and the series may have further members that aren't given here. A pair of members is compared in the methods that have both. The methods disagree on it if two put it in opposite orders, each by more than any stated margin, and it's otherwise too close to tell if one is within that margin. Signs are counted likewise. A percentage is null where the mean size is within the margin. Agreement between methods doesn't show that they're right.", "quantities": [{"quantity": "the reaction's enthalpy at 298 K, in kJ/mol", "methods_and_checks": ["Single points, in Gaussian bases, on PBE0-D3(BJ) structures, with shared vibrational and spin–orbit terms. CCSD(T) is in a triple-zeta basis, with MP2's correction to quadruple zeta. A member may never have been made. The check that follows covers only the members that are marked as within it. On 30 measured transition metals' bond enthalpies (nearly all to F, Cl or methyl, and none of them to Zr or Hf), ωB97M-V is off by a mean of 18 kJ/mol (4.8%), and passes the marks that were set beforehand."], "members": [{"member": "TaCl4(NMe2)", "ωB97M-V": 296.7, "PBE0-D3(BJ)": 296.9, "r²SCAN-D4": 294.1, "ωB97M(2)": 320.0, "CCSD(T)": 317.3}, {"member": "TaCl3(NMe2)2", "ωB97M-V": 288.0, "PBE0-D3(BJ)": 286.0, "r²SCAN-D4": 284.2, "ωB97M(2)": 309.5, "CCSD(T)": 307.9}, {"member": "TaCl2(NMe2)3", "ωB97M-V": 277.6, "PBE0-D3(BJ)": 269.1, "r²SCAN-D4": 268.4, "ωB97M(2)": 297.8, "CCSD(T)": 297.1}, {"member": "TaCl(NMe2)4", "ωB97M-V": 288.4, "PBE0-D3(BJ)": 279.0, "r²SCAN-D4": 279.6, "ωB97M(2)": 307.7, "CCSD(T)": 307.0}, {"member": "Ta(NMe2)5", "ωB97M-V": 277.1, "PBE0-D3(BJ)": 266.2, "r²SCAN-D4": 273.4, "ωB97M(2)": 298.1}], "agreement": {"margin": 4.0, "all methods": {"on_each_member's_sign": {"agree": 5, "disagree": 0}, "on_each_pair's_order": {"agree": 8, "disagree": 0, "too_close_to_tell": 2}}, "PBE0-D3(BJ) against ωB97M-V": {"on_each_member's_sign": {"agree": 5, "disagree": 0}, "on_each_pair's_order": {"agree": 8, "disagree": 0, "too_close_to_tell": 2}, "mean_difference": -6.12, "mean_absolute_difference_as_percent_of_the_mean_size": 2.2, "mean_absolute_difference_in_changes_between_members_as_percent_of_their_mean_size": 59.2}, "r²SCAN-D4 against ωB97M-V": {"on_each_member's_sign": {"agree": 5, "disagree": 0}, "on_each_pair's_order": {"agree": 8, "disagree": 0, "too_close_to_tell": 2}, "mean_difference": -5.62, "mean_absolute_difference_as_percent_of_the_mean_size": 2.0, "mean_absolute_difference_in_changes_between_members_as_percent_of_their_mean_size": 36.6}, "ωB97M(2) against ωB97M-V": {"on_each_member's_sign": {"agree": 5, "disagree": 0}, "on_each_pair's_order": {"agree": 8, "disagree": 0, "too_close_to_tell": 2}, "mean_difference": 21.1, "mean_absolute_difference_as_percent_of_the_mean_size": 7.4, "mean_absolute_difference_in_changes_between_members_as_percent_of_their_mean_size": 18.6}, "CCSD(T) against ωB97M-V": {"on_each_member's_sign": {"agree": 4, "disagree": 0}, "on_each_pair's_order": {"agree": 5, "disagree": 0, "too_close_to_tell": 1}, "mean_difference": 19.7, "mean_absolute_difference_as_percent_of_the_mean_size": 6.8, "mean_absolute_difference_in_changes_between_members_as_percent_of_their_mean_size": 11.1}}}, {"quantity": "the length of the bond that breaks, in Å", "methods_and_checks": ["Relaxed in PBE0-D3(BJ), in the DFT code. On 33 measured gas-phase bond lengths, PBE0-D3(BJ) is off by a mean of 0.009 Å (0.5%), and passes the marks that were set beforehand."], "members": [{"member": "TaCl4(NMe2)", "PBE0-D3(BJ)": 1.899}, {"member": "TaCl3(NMe2)2", "PBE0-D3(BJ)": 1.929}, {"member": "TaCl2(NMe2)3", "PBE0-D3(BJ)": 2.005}, {"member": "TaCl(NMe2)4", "PBE0-D3(BJ)": 2.019}, {"member": "Ta(NMe2)5", "PBE0-D3(BJ)": 2.039}]}]}